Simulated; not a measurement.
{"formula": "CsV5Se8", "space_group": "C2/m", "property": "plasma frequency and Fermi velocity", "method": {"name": "r²SCAN", "program": "The DFT code and BoltzTraP2 26.3.1", "known_error": "In our tests on 28 metals, its plasma frequencies missed the measured ones by 13% in the median and were mostly too high, most of all in the magnets Fe and FeSn, at 1.7 and 2.6 times the measured."}, "notes": ["BoltzTraP2 interpolated the bands from 1352 irreducible k-points. The sums over the Fermi surface are at 300 K, without spin–orbit coupling. The plasma frequency is Drude's, unscreened. All electrons are taken to have one mean free path λ, which isn't calculated. Correlations that make electrons heavier are left out.", "These are the figures of the magnetic order that is given, and can change much with that order.", "The remaining notes are on the crystal's structure and ground state.", "Without a U, r²SCAN can turn an insulating sulfide or selenide with moments into a metal, as r²SCAN did GaV₄S₈ in our tests, though most such metals had no gap in HSE06 either.", "r²SCAN can give a metal moments that are too large, or that the real one lacks, and can choose the wrong order.", "r²SCAN's large moments on V made several metals' volumes over 5% too large in our tests."], "caution": "Some of these results are doubtful; see the notes after them.", "structure": {"cell": {"a": 18.707, "b": 3.689, "c": 9.27, "beta": 103.65}, "sites": [["Cs", "2a", 0, 0, 0], ["V", "2d", 0, 0.5, 0.5], ["V", "4i", 0.1525, 0, 0.4959], ["V", "4i", 0.2063, 0, 0.8363], ["Se", "4i", 0.0713, 0, 0.6677], ["Se", "4i", 0.2605, 0, 0.3473], ["Se", "4i", 0.3321, 0, 0.0105], ["Se", "4i", 0.4101, 0, 0.6675]], "relaxed_in": "r²SCAN", "starting_structure": "a calculated one from the Materials Project"}, "values": {"plasma_frequency_eV": 0.55, "rms_fermi_velocity_1e5_m_per_s": 1.19, "resistivity_times_mean_free_path_1e-16_ohm_m2": 219, "lowest_plasma_frequency_eV": 0.46, "highest_plasma_frequency_eV": 0.62, "resistivity_times_mean_free_path_along_best_axis_1e-16_ohm_m2": 170, "resistivity_times_mean_free_path_along_worst_axis_1e-16_ohm_m2": 282, "spin_polarisation_of_current_percent": 100}, "ground_state": {"method": "r²SCAN", "program": "dft", "energy_above_hull_meV_per_atom": 4, "magnetic_order": "ferromagnetic"}, "notes_on_the_results": {"notes": ["The plasma frequency is 0.62 eV at 27° from the normal to the ab plane, 0.55 along b and 0.46 at 4° from [10−1], with a root mean square of 0.55.", "The resistivity times λ is 170 × 10⁻¹⁶ Ω m² at 30° from [101], 234 along b and 282 at 8° from [10−1], with a harmonic mean of 219.", "The mean plasma frequency is 0.55 eV for the majority spin and 0.00 eV for the minority spin, which add in squares. In these sums the two spins have 0.18 and 0.00 states per eV and atom. With one relaxation time, the current's spin polarisation is 100%, in favour of the majority spin.", "In this method it has few carriers, whose number rests on a slight overlap of the bands, so these figures are only rough."]}, "run_times": {"this_property": ["r²SCAN single point with band energies, 9 runs (14 atoms, 480 k-points, spin-polarised): from 60 s (bands at 74 k-points) to 2.3 min (bands at 514 k-points) on 16 vCPUs (AMD EPYC), summing to 14 min.", "BoltzTraP2, band interpolation and Boltzmann transport, 4 runs (14 atoms, 8 bands): from 3 s (176 irreducible k-points) to 8 s (1,352 irreducible k-points) on 4 vCPUs (AMD EPYC), summing to 19 s.", "Together these used 3.8 vCPU-hours."]}}